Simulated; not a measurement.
{"formula": "VO2", "space_group": "Pnma", "property": "band gap", "method": {"name": "HSE06, without phonons or spin–orbit coupling", "program": "dft", "known_error": "In our tests on seven magnetic oxides of Ti or V, HSE06's gap was 0.9 to 2.2 eV wider than the measured one."}, "notes": ["The least direct gap is taken within one spin.", "HSE06 can hold up moments and open a false gap in a compound that is really a metal, as many with one d electron or a mixed valence are.", "Coordinates of k are in the reciprocal axes of the conventional cell.", "The remaining notes are on the crystal's structure and ground state.", "A crystal with this formula and space group has been made, but this one began from another, predicted structure, and needn't have the same arrangement of atoms.", "r²SCAN+U can choose the wrong magnetic order, or give one to a crystal that really has none.", "A U can give moments to a compound with one d electron that really has none, as it does the metal SrVO₃, and VO₂, whose ions really pair."], "caution": "The crystal's structure or ground state is in some doubt; see the notes after the results.", "values": {"band_gap_eV": 2.28, "gap_type": "indirect", "valence_top_at": "zone-boundary point k = (0, 0.5, 0.5)", "conduction_bottom_at": "Γ", "least_direct_gap_eV": 2.37, "least_direct_gap_at": "Γ", "sizes_of_the_largest_moments_within_atomic_spheres_μB": {"V": 0.74}}, "measured": ["Measured on VO2 (P21/c): band gap 0.6 eV (298 K).", "Measured on VO2 (monoclinic M1, P21/c): band gap 0.6 eV.", "Measured on VO2 (monoclinic, P21/c): optical gap 0.62 eV (semiconducting phase, just below the 340 K transition, optical measurements)."], "structure": {"cell": {"a": 5.634, "b": 3.65, "c": 8.867}, "sites": [["V", "4c", -0.0284, 0.25, 0.1321], ["O", "4c", 0.203, 0.25, 0.2884], ["O", "4c", 0.4481, 0.25, 0.5818]], "relaxed_in": "r²SCAN+U (U = 1 eV on V)", "starting_structure": "a calculated one from the Alexandria database"}, "ground_state": {"method": "r²SCAN+U", "program": "dft", "energy_above_hull_meV_per_atom": 29, "band_gap_eV": 0.74, "magnetic_order": "ferromagnetic"}, "notes_on_the_results": {"notes": ["Both edges belong to the majority spin.", "The remaining notes are on the crystal's structure and ground state.", "The crystal's relaxation moved far from the starting structure.", "The crystal lies 29 meV per atom above another structure of this formula, one from our own calculations in space group P2_1/c.", "Another structure of this formula, a measured one (COD 3000344) in space group P2_1/c, lies 20 meV per atom below the crystal.", "The gap depends on the magnetic order: on the k-points of the final runs in r²SCAN+U, an order with opposed spins at +13.6 meV per V has a gap about 0.5 eV wider than the given order's."]}, "run_times": {"this_property": ["HSE06 single point with band energies (12 atoms, 54 k-points, bands at 4 k-points, spin-polarised): 37 s on 16 vCPUs (AMD EPYC)."]}}